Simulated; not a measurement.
{"formula": "C22H16N2O2", "space_group": "P-1", "property": "electric field gradients and quadrupole couplings", "method": {"name": "r²SCAN+rVV10", "program": "dft", "known_error": "In our tests on 74 crystals, 83 quadrupole couplings of various elements lay typically 10% from the measured ones, and within 25% four times in five, though small ones can be far off."}, "notes": ["The gradients are for atoms at rest. Vzz is the tensor's principal value of largest size. A coupling is the size of eQVzz/h, for the isotope's tabulated quadrupole moment Q (Stone, IAEA, INDC(NDS)-0833, 2021). A site's number counts its element's sites in the structure's order.", "Our tests had no ²H, and no ¹⁴N in a molecule. Where water or a CH₃, NH₃ or NH₄ group turns, a measured coupling is an average, and can be far smaller."], "caution": "The crystal's structure or ground state is in some doubt; see the notes after the results.", "structure": {"cell": {"a": 3.825, "b": 6.232, "c": 15.616, "alpha": 94.73, "beta": 91.43, "gamma": 98.74}, "sites": [["C", "2i", 0.0331, 0.413, 0.2883], ["C", "2i", 0.0991, 0.3614, 0.8556], ["C", "2i", 0.1113, 0.7415, 0.2132], ["C", "2i", 0.1814, 0.2431, 0.9316], ["C", "2i", 0.1786, 0.6945, 0.7821], ["C", "2i", 0.1843, 0.6333, 0.2854], ["C", "2i", 0.2409, 0.5835, 0.852], ["C", "2i", 0.2943, 0.3995, 0.4279], ["C", "2i", 0.341, 0.2826, 0.4983], ["C", "2i", 0.4125, 0.7457, 0.3559], ["C", "2i", 0.458, 0.6204, 0.4295], ["H", "2i", 0.044, 0.8499, 0.6399], ["H", "2i", 0.0462, 0.0748, 0.9249], ["H", "2i", 0.1022, 0.3221, 0.9918], ["H", "2i", 0.225, 0.912, 0.2135], ["H", "2i", 0.225, 0.1128, 0.4974], ["H", "2i", 0.2931, 0.8636, 0.7787], ["H", "2i", 0.4098, 0.6675, 0.9051], ["H", "2i", 0.4658, 0.2398, 0.9385], ["O", "2i", 0.44, 0.0623, 0.6457], ["N", "2i", 0.0921, 0.3038, 0.3577]], "relaxed_in": "r²SCAN+rVV10", "starting_structure": "a measured one from the Crystallography Open Database"}, "values": {"sites": {"C1": {"Vzz_1e21_V_per_m2": -2.81, "asymmetry": 0.63}, "C2": {"Vzz_1e21_V_per_m2": 2.31, "asymmetry": 0.48}, "C3": {"Vzz_1e21_V_per_m2": 2.9, "asymmetry": 0.16}, "C4": {"Vzz_1e21_V_per_m2": 0.54, "asymmetry": 0.45}, "C5": {"Vzz_1e21_V_per_m2": 2.24, "asymmetry": 0.4}, "C6": {"Vzz_1e21_V_per_m2": 1.62, "asymmetry": 0.3}, "C7": {"Vzz_1e21_V_per_m2": 3.0, "asymmetry": 0.22}, "C8": {"Vzz_1e21_V_per_m2": -2.58, "asymmetry": 0.41}, "C9": {"Vzz_1e21_V_per_m2": 2.38, "asymmetry": 0.16}, "C10": {"Vzz_1e21_V_per_m2": 3.94, "asymmetry": 0.34}, "C11": {"Vzz_1e21_V_per_m2": 2.1, "asymmetry": 0.26}, "H1": {"Vzz_1e21_V_per_m2": 3.01, "asymmetry": 0.22, "isotope": "2H", "quadrupole_coupling_size_MHz": 0.208, "highest_NQR_line_MHz": 0.167}, "H2": {"Vzz_1e21_V_per_m2": 2.8, "asymmetry": 0.03, "isotope": "2H", "quadrupole_coupling_size_MHz": 0.193, "highest_NQR_line_MHz": 0.147}, "H3": {"Vzz_1e21_V_per_m2": 2.75, "asymmetry": 0.03, "isotope": "2H", "quadrupole_coupling_size_MHz": 0.19, "highest_NQR_line_MHz": 0.144}, "H4": {"Vzz_1e21_V_per_m2": 2.88, "asymmetry": 0.04, "isotope": "2H", "quadrupole_coupling_size_MHz": 0.199, "highest_NQR_line_MHz": 0.152}, "H5": {"Vzz_1e21_V_per_m2": 2.92, "asymmetry": 0.06, "isotope": "2H", "quadrupole_coupling_size_MHz": 0.202, "highest_NQR_line_MHz": 0.154}, "H6": {"Vzz_1e21_V_per_m2": 2.84, "asymmetry": 0.08, "isotope": "2H", "quadrupole_coupling_size_MHz": 0.196, "highest_NQR_line_MHz": 0.151}, "H7": {"Vzz_1e21_V_per_m2": 2.88, "asymmetry": 0.06, "isotope": "2H", "quadrupole_coupling_size_MHz": 0.199, "highest_NQR_line_MHz": 0.152}, "H8": {"Vzz_1e21_V_per_m2": 2.78, "asymmetry": 0.02, "isotope": "2H", "quadrupole_coupling_size_MHz": 0.192, "highest_NQR_line_MHz": 0.145}, "O": {"Vzz_1e21_V_per_m2": -15.4, "asymmetry": 0.24, "isotope": "17O", "quadrupole_coupling_size_MHz": 9.52, "highest_NQR_line_MHz": 2.82}, "N": {"Vzz_1e21_V_per_m2": -6.36, "asymmetry": 0.38, "Vzz_axis": "at 88° to the line to its nearest atom, an H", "isotope": "14N", "quadrupole_coupling_size_MHz": 3.14, "highest_NQR_line_MHz": 2.65}}}, "ground_state": {"method": "r²SCAN+rVV10", "program": "dft", "energy_above_hull_meV_per_atom": 142, "magnetic_order": "none"}, "notes_on_the_results": {"notes": ["By Löwdin's projections, N's p orbital along the axis of Vzz holds 1.54 electrons, and the two across it 1.24 each on average. These counts move charge from anions to cations, so they compare only between sites with like neighbours, and to about 0.03 electron. In our tests such counts followed large changes of a gradient, but not always those of about 10%.", "The remaining notes are on the crystal's structure and ground state.", "In our tests on crystals of molecules, so narrow a gap in r²SCAN+rVV10 was typically 25 to 40% narrower than HSE06's, which may itself be too narrow."]}, "run_times": {"this_property": ["r²SCAN+rVV10 single point with electric field gradients (42 atoms, 108 k-points): 13 s on 16 vCPUs (AMD EPYC).", "r²SCAN+rVV10 single point (42 atoms, 108 k-points): 25 s on 16 vCPUs (AMD EPYC).", "Together these used 10 vCPU-minutes."]}}